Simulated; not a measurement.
{"material": "Ag(111) on N-ended Ta₂N(−12−11) (ε-Fe₂N structure)", "family": "metal films on conducting carbides and nitrides", "design": {"metal": "Ag(111)", "substrate": "Ta2N(-12-11):N"}, "interface": "Ag(111) on N-ended Ta₂N(−12−11) (ε-Fe₂N structure)", "metal_structure": "fcc", "model": "A clean film on a clean face, at 0 K. It is strained to a common cell with at least six of its atoms to a layer, and never to a smaller one or a multiple of that, even where the two lattices match, so it usually meets the face at many different sites. The work of adhesion is the work to part them, or twice the metal's surface energy if that is less. The contact angle follows from it by the Young–Dupré equation.", "method": "r²SCAN+rVV10 with PAW at 450 eV, in the DFT code. The learned potential PET-MAD searched for the face's reconstruction and the film's placing, and DFT relaxed the lowest that it found, with the ceramic's lower half held and the film's outer layers rigid. There is no dipole correction. Each material's crystal and surface energy, and an insulator's band edges, were calculated once beforehand, and aren't among this design's timed runs.", "check_against_measurements": {"summary": "The work of adhesion was compared with published wetting, mostly read at second hand (Samsonov 1980, Xiao 1996, Nicholas 1998, Frage 2002, and others). Nearly all is of liquid drops, whose works were divided by 0.78, the median ratio of the liquids' measured tensions to the calculated surface energies. Only six pairs on these crystals were scored, too few for a verdict. Changes between Ag, Cu, Co and Ni on TiN were 0.89 J/m² off, against 1.68 for predicting none. The one change of substrate was 2.7 J/m² off, against a single doubtful angle for Co on ZrN, so the least change is supported only for a change of metal. On TiN and TiC, Ag, Cu, Co and Sn came out 0.5 to 1.2 J/m² too high. Pairs that reacted in the laboratory or were disputed were left out, though some are allowed here, such as Co on TiC. The angle was not scored, and the height is unchecked. Those six are all on the rock salt structure. Two that were found later, Cu on Mo₂C and Ag on Ti₂SnC, were missed by 0.1 and 0.2 J/m². The second was calculated to wet fully, so its value is just twice silver's surface energy. The other structures are unchecked, as are films of Sb, Bi and compounds.", "properties": {"work of adhesion": {"bar": "missed, with an error in a change of 1.30 J/m² where at most 0.45 was allowed, on 4 independent changes where 8 were needed", "least_change_taken_as_resolved": "1.5 J/m²"}}}, "known_limit": "The work to part is the strained film's, while the metal's surface energy is the unstrained one. The contact angle, the cap on the work of adhesion and any interface energy therefore mix the two, and may be biased where the strain changes the film's area by over 5%, as it does in this cell. The size of that bias wasn't calculated.", "warnings": ["This face's ending names its highest atoms, or an ionic crystal's highest cation, which needn't make up its whole outer plane."], "work_of_adhesion_J_per_m2": 2.01, "work_to_part_J_per_m2": 2.01, "work_to_part_before_sides_relax_J_per_m2": 2.32, "work_to_part_by_PET_MAD_J_per_m2": 1.72, "contact_angle_degrees": 51, "metal_surface_energy_J_per_m2": 1.24, "ceramic_surface_energy_mean_of_both_faces_J_per_m2": 2.78, "first_layer_above_highest_ceramic_atom_angstrom": 1.74, "first_layer_to_nearest_ceramic_atom": {"Ag–Ta": {"least_angstrom": 2.8, "mean_angstrom": 3.0}, "Ag–N": {"least_angstrom": 2.14, "mean_angstrom": 2.97}}, "in_the_top_angstrom_of_a_cell_of_the_bare_face": "3 N and 2 Ta", "area_angstrom2": 102.1, "film_principal_strains": [0.0017, -0.0551], "angle_as_laid_between_film_shortest_in_plane_bond_and_face_shortest_repeat_degrees": 0.0, "k_mesh": [4, 2, 1], "crystals": ["Ta₂N is indexed in P-31m, with a = 5.279 Å, c = 4.921 Å, as DFT relaxed it. It started from the Materials Project's entry mp-1079438, which PET-MAD relaxed first."], "structure_relaxed_by_PET_MAD": {"cell_angstrom": [[7.217, 0.0, 0.0], [2.849, 14.149, 0.0], [0.0, 0.0, 28.144]], "elements": ["Ta", "Ta", "Ta", "Ta", "Ta", "Ta", "N", "N", "N", "N", "Ta", "Ta", "Ta", "Ta", "Ta", "Ta", "N", "N", "Ta", "Ta", "Ta", "Ta", "Ta", "Ta", "N", "N", "N", "N", "Ta", "Ta", "Ta", "Ta", "Ta", "Ta", "N", "N", "Ta", "Ta", "Ta", "Ta", "Ta", "Ta", "N", "N", "N", "N", "Ta", "Ta", "Ta", "Ta", "Ta", "Ta", "N", "N", "Ta", "Ta", "Ta", "Ta", "Ta", "Ta", "N", "N", "N", "N", "Ta", "Ta", "Ta", "Ta", "Ta", "Ta", "N", "N", "Ag", "Ag", "Ag", "Ag", "Ag", "Ag", "Ag", "Ag", "Ag", "Ag", "Ag", "Ag", "Ag", "Ag", "Ag", "Ag", "Ag", "Ag", "Ag", "Ag", "Ag", "Ag", "Ag", "Ag", "Ag", "Ag", "Ag", "Ag", "Ag", "Ag", "Ag", "Ag", "Ag", "Ag", "Ag", "Ag", "Ag", "Ag", "Ag", "Ag", "Ag", "Ag", "Ag", "Ag", "Ag", "Ag", "Ag", "Ag", "Ag", "Ag", "Ag", "Ag", "Ag", "Ag", "Ag", "Ag", "Ag", "Ag", "Ag", "Ag"], "positions_angstrom": [[1.958, 1.602, 5.676], [3.382, 8.676, 5.676], [7.266, 3.865, 5.649], [8.69, 10.94, 5.649], [5.224, 6.359, 5.649], [6.648, 13.434, 5.649], [7.007, 1.796, 5.5], [8.431, 8.871, 5.5], [3.145, 6.513, 5.501], [4.569, 13.588, 5.501], [2.906, 4.387, 5.88], [4.33, 11.462, 5.88], [4.875, 1.981, 5.88], [6.3, 9.056, 5.88], [8.278, 6.776, 5.95], [9.702, 13.851, 5.95], [6.759, 5.533, 6.813], [8.183, 12.608, 6.813], [5.252, 4.3, 7.81], [6.677, 11.374, 7.81], [7.16, 1.908, 7.843], [8.584, 8.983, 7.843], [3.284, 6.642, 7.844], [4.708, 13.716, 7.844], [3.113, 4.486, 7.971], [4.538, 11.561, 7.971], [5.013, 2.166, 7.97], [6.437, 9.24, 7.97], [4.836, 0.018, 8.198], [6.26, 7.093, 8.198], [0.973, 4.736, 8.197], [2.398, 11.811, 8.197], [2.894, 2.368, 8.208], [4.318, 9.442, 8.208], [1.424, 1.166, 9.18], [2.849, 8.241, 9.18], [8.576, 7.028, 10.151], [10.014, 14.103, 10.179], [3.308, 4.67, 10.173], [4.734, 11.738, 10.166], [5.225, 2.328, 10.172], [6.65, 9.403, 10.176], [5.037, 0.192, 10.384], [6.446, 7.262, 10.38], [1.17, 4.899, 10.383], [2.603, 11.969, 10.379], [0.957, 2.762, 10.5], [2.359, 9.837, 10.502], [2.904, 0.382, 10.499], [4.307, 7.462, 10.498], [6.242, 5.117, 10.607], [7.68, 12.198, 10.616], [4.752, 3.891, 11.58], [6.166, 10.968, 11.564], [3.241, 2.651, 12.461], [4.655, 9.733, 12.462], [5.183, 0.362, 12.555], [6.529, 7.444, 12.538], [1.35, 4.961, 12.546], [2.806, 12.054, 12.543], [1.155, 2.838, 12.656], [2.55, 9.942, 12.652], [3.06, 0.556, 12.654], [4.403, 7.625, 12.652], [4.214, 5.545, 12.829], [5.695, 12.628, 12.822], [6.295, 3.053, 12.811], [7.685, 10.18, 12.856], [0.955, 0.747, 12.857], [2.311, 7.85, 12.837], [8.066, 6.634, 13.475], [9.55, 13.695, 13.614], [10.89, 10.482, 15.294], [15.57, 9.491, 15.557], [12.981, 8.62, 15.234], [11.42, 13.265, 15.417], [15.958, 12.286, 15.32], [13.462, 11.35, 15.291], [12.018, 16.159, 15.496], [16.598, 15.27, 15.421], [13.978, 14.24, 15.411], [12.678, 18.985, 15.308], [17.253, 18.039, 15.462], [14.614, 17.103, 15.106], [13.294, 21.792, 15.57], [17.857, 20.858, 15.626], [15.296, 19.901, 15.442], [12.514, 10.129, 17.788], [9.94, 9.201, 17.898], [14.546, 8.258, 17.91], [13.061, 12.95, 17.824], [10.464, 12.008, 17.804], [15.092, 11.09, 17.859], [13.668, 15.805, 17.816], [11.048, 14.839, 17.858], [15.666, 13.895, 17.804], [14.237, 18.602, 17.801], [11.646, 17.695, 17.861], [16.25, 16.729, 17.839], [14.837, 21.451, 17.873], [12.228, 20.496, 17.907], [16.832, 19.554, 17.909], [14.132, 9.794, 20.292], [11.537, 8.851, 20.292], [8.941, 7.908, 20.292], [14.702, 12.624, 20.292], [12.107, 11.681, 20.292], [9.511, 10.738, 20.292], [15.272, 15.454, 20.292], [12.676, 14.511, 20.292], [10.081, 13.568, 20.292], [15.842, 18.284, 20.292], [13.246, 17.341, 20.292], [10.651, 16.398, 20.292], [16.411, 21.114, 20.292], [13.816, 20.171, 20.292], [11.22, 19.228, 20.292], [11.052, 10.423, 22.644], [15.673, 9.48, 22.644], [13.077, 8.537, 22.644], [11.621, 13.253, 22.644], [16.242, 12.31, 22.644], [13.647, 11.367, 22.644], [12.191, 16.083, 22.644], [16.812, 15.14, 22.644], [14.217, 14.196, 22.644], [12.761, 18.913, 22.644], [17.382, 17.97, 22.644], [14.786, 17.026, 22.644], [13.331, 21.743, 22.644], [17.952, 20.8, 22.644], [15.356, 19.856, 22.644]]}, "structure_relaxed_by_DFT": {"cell_angstrom": [[7.217, 0.0, 0.0], [2.849, 14.149, 0.0], [0.0, 0.0, 28.144]], "elements": ["Ta", "Ta", "Ta", "Ta", "Ta", "Ta", "N", "N", "N", "N", "Ta", "Ta", "Ta", "Ta", "Ta", "Ta", "N", "N", "Ta", "Ta", "Ta", "Ta", "Ta", "Ta", "N", "N", "N", "N", "Ta", "Ta", "Ta", "Ta", "Ta", "Ta", "N", "N", "Ta", "Ta", "Ta", "Ta", "Ta", "Ta", "N", "N", "N", "N", "Ta", "Ta", "Ta", "Ta", "Ta", "Ta", "N", "N", "Ta", "Ta", "Ta", "Ta", "Ta", "Ta", "N", "N", "N", "N", "Ta", "Ta", "Ta", "Ta", "Ta", "Ta", "N", "N", "Ag", "Ag", "Ag", "Ag", "Ag", "Ag", "Ag", "Ag", "Ag", "Ag", "Ag", "Ag", "Ag", "Ag", "Ag", "Ag", "Ag", "Ag", "Ag", "Ag", "Ag", "Ag", "Ag", "Ag", "Ag", "Ag", "Ag", "Ag", "Ag", "Ag", "Ag", "Ag", "Ag", "Ag", "Ag", "Ag", "Ag", "Ag", "Ag", "Ag", "Ag", "Ag", "Ag", "Ag", "Ag", "Ag", "Ag", "Ag", "Ag", "Ag", "Ag", "Ag", "Ag", "Ag", "Ag", "Ag", "Ag", "Ag", "Ag", "Ag"], "positions_angstrom": [[1.958, 1.602, 5.676], [3.382, 8.676, 5.676], [7.266, 3.865, 5.649], [8.69, 10.94, 5.649], [5.224, 6.359, 5.649], [6.648, 13.434, 5.649], [7.007, 1.796, 5.5], [8.431, 8.871, 5.5], [3.145, 6.513, 5.501], [4.569, 13.588, 5.501], [2.906, 4.387, 5.88], [4.33, 11.462, 5.88], [4.875, 1.981, 5.88], [6.3, 9.056, 5.88], [8.278, 6.776, 5.95], [9.702, 13.851, 5.95], [6.759, 5.533, 6.813], [8.183, 12.608, 6.813], [5.252, 4.3, 7.81], [6.677, 11.374, 7.81], [7.16, 1.908, 7.843], [8.584, 8.983, 7.843], [3.284, 6.642, 7.844], [4.708, 13.716, 7.844], [3.113, 4.486, 7.971], [4.538, 11.561, 7.971], [5.013, 2.166, 7.97], [6.437, 9.24, 7.97], [4.836, 0.018, 8.198], [6.26, 7.093, 8.198], [0.973, 4.736, 8.197], [2.398, 11.811, 8.197], [2.894, 2.368, 8.208], [4.318, 9.442, 8.208], [1.424, 1.166, 9.18], [2.849, 8.241, 9.18], [8.59, 7.038, 10.177], [10.022, 14.113, 10.186], [3.307, 4.677, 10.146], [4.734, 11.744, 10.148], [5.23, 2.326, 10.153], [6.658, 9.402, 10.148], [5.052, 0.173, 10.379], [6.464, 7.248, 10.37], [1.156, 4.917, 10.367], [2.586, 11.991, 10.374], [0.982, 2.766, 10.488], [2.387, 9.846, 10.499], [2.906, 0.415, 10.495], [4.319, 7.494, 10.49], [6.234, 5.118, 10.56], [7.67, 12.192, 10.564], [4.746, 3.898, 11.567], [6.168, 10.968, 11.558], [3.221, 2.656, 12.426], [4.653, 9.722, 12.423], [5.198, 0.375, 12.536], [6.579, 7.427, 12.517], [1.354, 5.01, 12.514], [2.806, 12.099, 12.527], [1.156, 2.882, 12.642], [2.56, 9.969, 12.643], [3.07, 0.569, 12.649], [4.434, 7.633, 12.628], [4.175, 5.569, 12.752], [5.648, 12.65, 12.753], [6.294, 3.021, 12.734], [7.688, 10.152, 12.797], [0.935, 0.748, 12.859], [2.296, 7.851, 12.855], [8.056, 6.621, 13.527], [9.514, 13.689, 13.603], [10.934, 10.458, 15.262], [15.613, 9.459, 15.495], [13.026, 8.616, 15.167], [11.461, 13.246, 15.381], [16.017, 12.254, 15.332], [13.51, 11.346, 15.148], [12.059, 16.114, 15.401], [16.63, 15.249, 15.427], [14.03, 14.196, 15.368], [12.716, 18.951, 15.236], [17.286, 18.021, 15.382], [14.649, 17.067, 15.023], [13.331, 21.762, 15.513], [17.891, 20.842, 15.656], [15.344, 19.885, 15.329], [12.559, 10.125, 17.698], [9.987, 9.187, 17.83], [14.589, 8.259, 17.863], [13.108, 12.931, 17.763], [10.509, 12.001, 17.759], [15.132, 11.078, 17.786], [13.716, 15.803, 17.739], [11.101, 14.836, 17.797], [15.713, 13.89, 17.774], [14.28, 18.596, 17.709], [11.691, 17.686, 17.76], [16.293, 16.734, 17.781], [14.891, 21.442, 17.779], [12.282, 20.484, 17.86], [16.867, 19.537, 17.854], [14.175, 9.788, 20.196], [11.579, 8.845, 20.196], [8.984, 7.902, 20.196], [14.745, 12.618, 20.196], [12.149, 11.675, 20.196], [9.554, 10.732, 20.196], [15.314, 15.448, 20.196], [12.719, 14.505, 20.196], [10.124, 13.562, 20.196], [15.884, 18.278, 20.196], [13.289, 17.335, 20.196], [10.693, 16.392, 20.196], [16.454, 21.108, 20.196], [13.858, 20.165, 20.196], [11.263, 19.222, 20.196], [11.094, 10.417, 22.548], [15.715, 9.474, 22.548], [13.12, 8.531, 22.548], [11.664, 13.247, 22.548], [16.285, 12.304, 22.548], [13.69, 11.361, 22.548], [12.234, 16.077, 22.548], [16.855, 15.134, 22.548], [14.259, 14.19, 22.548], [12.803, 18.907, 22.548], [17.425, 17.964, 22.548], [14.829, 17.02, 22.548], [13.373, 21.737, 22.548], [17.994, 20.794, 22.548], [15.399, 19.85, 22.548]]}, "run_times": ["search of a film's placings with PET-MAD (132 atoms): 62 s on 16 vCPUs (Intel Xeon).", "r²SCAN+rVV10 relaxation of a slab, 5 runs (60 to 132 atoms): 60 to 502 s each on 16 vCPUs (AMD EPYC)."]}